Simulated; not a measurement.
{"series": "decomposition of an adsorbed fragment, as the reaction changes (crystal: InN; face: (11-20); cover of the other sites: none; site: two bonded surface atoms; other atom's group: H)", "what_changes": "the reaction", "about": "These values are gathered from the members' own records, and the series may have further members that aren't given here. A pair of members is compared in the methods that have both. The methods disagree on it if two put it in opposite orders, each by more than any stated margin, and it's otherwise too close to tell if one is within that margin. Signs are counted likewise. A percentage is null where the mean size is within the margin. Agreement between methods doesn't show that they're right.", "quantities": [{"quantity": "the barrier from the lowest earlier minimum on the surface to the saddle, in eV", "methods_and_checks": ["Plane-wave PAW DFT on slabs in the DFT code, with no zero-point terms. A learned potential proposed the structures, r²SCAN+rVV10 converged them, and any other method is a single point on those. This sort of step missed our check against measurements. Against a barrier that we estimated from the measured lifetime of SiH₃ on Si(001) and an assumed prefactor, with zero-point terms added and the lowest of our mechanisms, r²SCAN+rVV10 was 0.34 eV too low (36% of its size). On the same structures the error was 0.34 eV (37%) in HSE06-D3(BJ), 0.53 eV (56%) in rev-vdW-DF2, 0.40 eV (43%) in RPBE. RPBE has no dispersion term, so can put a state that dispersion binds, as it does a large adsorbed molecule, far too high. The methods' agreement is therefore also counted without it."], "members": [{"member": "CH₃* → CH₂* + H*, at two bonded surface atoms (In–CH₃ and N–H)", "note": "Its own record lists a doubt.", "r²SCAN+rVV10": 1.43, "HSE06-D3(BJ)": 1.59, "rev-vdW-DF2": 1.29, "RPBE": 1.42}, {"member": "NH₂* → NH* + H*, at two bonded surface atoms (In–NH₂ and N–H)", "note": "Its own record lists a doubt.", "r²SCAN+rVV10": 1.01, "HSE06-D3(BJ)": 1.11, "rev-vdW-DF2": 0.96, "RPBE": 1.12}, {"member": "OH* → O* + H*, at two bonded surface atoms (In–OH and N–H)", "r²SCAN+rVV10": 0.75, "HSE06-D3(BJ)": 0.89, "rev-vdW-DF2": 0.71, "RPBE": 0.84, "ωB97M-V": 0.98}], "agreement": {"margin": 0.03, "all methods but RPBE": {"on_each_member's_sign": {"agree": 3, "disagree": 0}, "on_each_pair's_order": {"agree": 3, "disagree": 0}}, "all methods": {"on_each_member's_sign": {"agree": 3, "disagree": 0}, "on_each_pair's_order": {"agree": 3, "disagree": 0}}, "HSE06-D3(BJ) against r²SCAN+rVV10": {"on_each_member's_sign": {"agree": 3, "disagree": 0}, "on_each_pair's_order": {"agree": 3, "disagree": 0}, "mean_difference": 0.133, "mean_absolute_difference_as_percent_of_the_mean_size": 12.5, "mean_absolute_difference_in_changes_between_members_as_percent_of_their_mean_size": 8.8}, "rev-vdW-DF2 against r²SCAN+rVV10": {"on_each_member's_sign": {"agree": 3, "disagree": 0}, "on_each_pair's_order": {"agree": 3, "disagree": 0}, "mean_difference": -0.0767, "mean_absolute_difference_as_percent_of_the_mean_size": 7.2, "mean_absolute_difference_in_changes_between_members_as_percent_of_their_mean_size": 14.7}, "RPBE against r²SCAN+rVV10": {"on_each_member's_sign": {"agree": 3, "disagree": 0}, "on_each_pair's_order": {"agree": 3, "disagree": 0}, "mean_difference": 0.0633, "mean_absolute_difference_as_percent_of_the_mean_size": 6.6, "mean_absolute_difference_in_changes_between_members_as_percent_of_their_mean_size": 17.6}}}, {"quantity": "the largest rise on the whole way from the reactants to the products, any desorption included, in eV", "methods_and_checks": ["Plane-wave PAW DFT on slabs in the DFT code, with no zero-point terms. A learned potential proposed the structures, r²SCAN+rVV10 converged them, and any other method is a single point on those. This sort of step missed our check against measurements. Against a barrier that we estimated from the measured lifetime of SiH₃ on Si(001) and an assumed prefactor, with zero-point terms added and the lowest of our mechanisms, r²SCAN+rVV10 was 0.34 eV too low (36% of its size). On the same structures the error was 0.34 eV (37%) in HSE06-D3(BJ), 0.53 eV (56%) in rev-vdW-DF2, 0.40 eV (43%) in RPBE. RPBE has no dispersion term, so can put a state that dispersion binds, as it does a large adsorbed molecule, far too high. The methods' agreement is therefore also counted without it."], "members": [{"member": "CH₃* → CH₂* + H*, at two bonded surface atoms (In–CH₃ and N–H)", "note": "Its own record lists a doubt.", "r²SCAN+rVV10": 1.43, "HSE06-D3(BJ)": 1.59, "rev-vdW-DF2": 1.29, "RPBE": 1.42}, {"member": "NH₂* → NH* + H*, at two bonded surface atoms (In–NH₂ and N–H)", "note": "Its own record lists a doubt.", "r²SCAN+rVV10": 1.01, "HSE06-D3(BJ)": 1.11, "rev-vdW-DF2": 0.96, "RPBE": 1.12}, {"member": "OH* → O* + H*, at two bonded surface atoms (In–OH and N–H)", "r²SCAN+rVV10": 0.75, "HSE06-D3(BJ)": 0.89, "rev-vdW-DF2": 0.71, "RPBE": 0.84, "ωB97M-V": 0.98}], "agreement": {"margin": 0.03, "all methods but RPBE": {"on_each_member's_sign": {"agree": 3, "disagree": 0}, "on_each_pair's_order": {"agree": 3, "disagree": 0}}, "all methods": {"on_each_member's_sign": {"agree": 3, "disagree": 0}, "on_each_pair's_order": {"agree": 3, "disagree": 0}}, "HSE06-D3(BJ) against r²SCAN+rVV10": {"on_each_member's_sign": {"agree": 3, "disagree": 0}, "on_each_pair's_order": {"agree": 3, "disagree": 0}, "mean_difference": 0.133, "mean_absolute_difference_as_percent_of_the_mean_size": 12.5, "mean_absolute_difference_in_changes_between_members_as_percent_of_their_mean_size": 8.8}, "rev-vdW-DF2 against r²SCAN+rVV10": {"on_each_member's_sign": {"agree": 3, "disagree": 0}, "on_each_pair's_order": {"agree": 3, "disagree": 0}, "mean_difference": -0.0767, "mean_absolute_difference_as_percent_of_the_mean_size": 7.2, "mean_absolute_difference_in_changes_between_members_as_percent_of_their_mean_size": 14.7}, "RPBE against r²SCAN+rVV10": {"on_each_member's_sign": {"agree": 3, "disagree": 0}, "on_each_pair's_order": {"agree": 3, "disagree": 0}, "mean_difference": 0.0633, "mean_absolute_difference_as_percent_of_the_mean_size": 6.6, "mean_absolute_difference_in_changes_between_members_as_percent_of_their_mean_size": 17.6}}}, {"quantity": "the reaction energy, in eV", "methods_and_checks": ["Plane-wave PAW DFT on slabs in the DFT code, with no zero-point terms. A learned potential proposed the structures, r²SCAN+rVV10 converged them, and any other method is a single point on those. This sort of step missed our check against measurements. Against a barrier that we estimated from the measured lifetime of SiH₃ on Si(001) and an assumed prefactor, with zero-point terms added and the lowest of our mechanisms, r²SCAN+rVV10 was 0.34 eV too low (36% of its size). On the same structures the error was 0.34 eV (37%) in HSE06-D3(BJ), 0.53 eV (56%) in rev-vdW-DF2, 0.40 eV (43%) in RPBE. RPBE has no dispersion term, so can put a state that dispersion binds, as it does a large adsorbed molecule, far too high. The methods' agreement is therefore also counted without it."], "members": [{"member": "CH₃* → CH₂* + H*, at two bonded surface atoms (In–CH₃ and N–H)", "note": "Its own record lists a doubt. The program warned of one of its states in HSE06-D3(BJ).", "r²SCAN+rVV10": -0.47, "HSE06-D3(BJ)": -0.34, "rev-vdW-DF2": -0.76, "RPBE": -0.46}, {"member": "NH₂* → NH* + H*, at two bonded surface atoms (In–NH₂ and N–H)", "note": "Its own record lists a doubt. The program warned of one of its states in HSE06-D3(BJ).", "r²SCAN+rVV10": 0.65, "HSE06-D3(BJ)": 0.88, "rev-vdW-DF2": 0.22, "RPBE": 0.47}, {"member": "OH* → O* + H*, at two bonded surface atoms (In–OH and N–H)", "r²SCAN+rVV10": 0.5, "HSE06-D3(BJ)": 0.64, "rev-vdW-DF2": 0.48, "RPBE": 0.6, "ωB97M-V": 0.65}], "agreement": {"margin": 0.03, "all methods but RPBE": {"on_each_member's_sign": {"agree": 3, "disagree": 0}, "on_each_pair's_order": {"agree": 2, "disagree": 1}}, "all methods": {"on_each_member's_sign": {"agree": 3, "disagree": 0}, "on_each_pair's_order": {"agree": 2, "disagree": 1}}, "HSE06-D3(BJ) against r²SCAN+rVV10": {"on_each_member's_sign": {"agree": 3, "disagree": 0}, "on_each_pair's_order": {"agree": 3, "disagree": 0}, "mean_difference": 0.167, "mean_absolute_difference_as_percent_of_the_mean_size": 30.9, "mean_absolute_difference_in_changes_between_members_as_percent_of_their_mean_size": 8.9}, "rev-vdW-DF2 against r²SCAN+rVV10": {"on_each_member's_sign": {"agree": 3, "disagree": 0}, "on_each_pair's_order": {"agree": 2, "disagree": 1}, "mean_difference": -0.247, "mean_absolute_difference_as_percent_of_the_mean_size": 45.7, "mean_absolute_difference_in_changes_between_members_as_percent_of_their_mean_size": 36.6}, "RPBE against r²SCAN+rVV10": {"on_each_member's_sign": {"agree": 3, "disagree": 0}, "on_each_pair's_order": {"agree": 2, "disagree": 1}, "mean_difference": -0.0233, "mean_absolute_difference_as_percent_of_the_mean_size": 17.9, "mean_absolute_difference_in_changes_between_members_as_percent_of_their_mean_size": 25.0}}}]}